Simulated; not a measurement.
{"formula": "C7H7IN2O", "space_group": "C2/c", "property": "relaxed structure and formation energy", "method": {"name": "r²SCAN+rVV10", "program": "dft", "known_error": "On molecular and organic crystals with hydrogen in our tests, none with a Hubbard U, it put 14 formation energies 0.1 eV per atom below their measured enthalpies, and made volumes 5% too small, on average. Its competing phases and elements may have used any of our builds. Put on one zero, their energies agreed within 0.13 meV per atom in nine of ten, but about one magnetic run in fifty ended in another state."}, "notes": ["The values with spin–orbit coupling rest on a further run, with no atom moved. All the others leave it out.", "The hull is built from a list of measured and predicted phases of these elements, in the same method. Most of those were relaxed by a learned potential and then loosely by DFT, which in a few left the potential's cell as it was.", "The formation energy leaves out zero-point energy, which matters with so much hydrogen, and in our tests those of compounds rich in N–H bonds lay 0.06 to 0.19 eV per atom below their measured enthalpies.", "The cohesive energy is relative to free atoms, and not to free molecules.", "An organic compound can lie far above the hull and still keep, since its bonds change only over high barriers.", "The groups are judged by their atoms' distances, and leave out bonds to metals.", "A label such as C1 counts that element's sites, in the structure's order.", "The formation energy is relative to graphite, H₂ molecules, O₂ molecules, N₂ molecules and solid I₂.", "Our list of phases has no other structure of this formula, so none was compared.", "In a crystal of molecules, the gap in r²SCAN+rVV10 was typically 35 to 45% narrower than by G₀W₀ in our tests."], "caution": "Some of these results are doubtful; see the notes after them.", "structure": {"cell": {"a": 29.627, "b": 4.092, "c": 12.796, "beta": 89.66}, "sites": [["C", "8f", 0.0587, 0.0769, 0.3771], ["C", "8f", 0.0964, 0.0282, 0.0512], ["C", "8f", 0.0953, 0.0627, 0.9426], ["C", "8f", 0.1312, 0.1648, 0.1086], ["C", "8f", 0.1297, 0.2377, 0.8926], ["C", "8f", 0.1656, 0.33, 0.0568], ["C", "8f", 0.1653, 0.3691, 0.9489], ["H", "8f", 0.0075, 0.3801, 0.8269], ["H", "8f", 0.0208, 0.2742, 0.1746], ["H", "8f", 0.0337, 0.3584, 0.5012], ["H", "8f", 0.0704, 0.102, 0.5941], ["H", "8f", 0.131, 0.1409, 0.1928], ["H", "8f", 0.1283, 0.2715, 0.8087], ["H", "8f", 0.192, 0.5013, 0.9091], ["O", "8f", 0.0539, -0.0025, 0.2841], ["N", "8f", 0.0056, 0.4404, 0.1265], ["N", "8f", 0.0307, 0.2883, 0.4249], ["I", "8f", 0.2185, 0.4755, 0.6459]], "relaxed_in": "r²SCAN+rVV10", "before_relaxation": {"source": "a measured one from the Crystallography Open Database", "space_group": "C2/c", "cell": {"a": 28.439, "b": 4.451, "c": 13.322, "beta": 94.29}, "sites": [["C", "8f", 0.0613, 0.1392, 0.3801], ["C", "8f", 0.0938, 0.0693, 0.0484], ["C", "8f", 0.0963, 0.0363, 0.9445], ["C", "8f", 0.127, 0.2356, 0.1046], ["C", "8f", 0.1327, 0.1768, 0.8998], ["C", "8f", 0.1638, 0.3638, 0.0594], ["C", "8f", 0.167, 0.337, 0.9566], ["H", "8f", 0.0127, 0.374, 0.841], ["H", "8f", 0.0195, 0.381, 0.165], ["H", "8f", 0.0321, 0.33, 0.4905], ["H", "8f", 0.0695, 0.0223, 0.5799], ["H", "8f", 0.1244, 0.2611, 0.1733], ["H", "8f", 0.1342, 0.1637, 0.8305], ["H", "8f", 0.1918, 0.4256, 0.926], ["O", "8f", 0.0592, 0.1189, 0.2873], ["N", "8f", 0.0024, 0.4983, 0.1257], ["N", "8f", 0.0317, 0.3149, 0.4262], ["I", "8f", 0.2155, 0.4035, 0.649]]}}, "values": {"formation_energy_eV_per_atom": -0.093, "energy_above_hull_meV_per_atom": 297, "cohesive_energy_eV_per_atom": 4.77, "band_gap_eV": 3.03, "gap_is_direct": true, "least_direct_gap_eV": 3.03, "density_g_per_cm3": 2.24, "volume_Å3_per_atom": 10.77, "magnetic_order": "none", "formation_energy_with_spin_orbit_eV_per_atom": -0.092, "band_gap_with_spin_orbit_eV": 2.98, "least_direct_gap_with_spin_orbit_eV": 2.98, "covalent_groups_of_non_metals_per_formula_unit": {"C7H7IN2O": 1}, "dimensions_of_bonding": 0, "is_polar": false, "nearest_neighbours_Å": {"H–N": 1.02, "C–H": 1.08, "C–O": 1.24, "C–C": 1.39, "C–I": 2.1}, "neighbours": {"C1": "1 O at 1.24 Å, 1 N at 1.34 Å and 1 C at 1.49 Å", "C2, C4, C5 and C7": "1 H at 1.08 Å and 2 C at 1.39 to 1.40 Å (C–C–C 119 to 121°)", "C3": "3 C (2 at 1.40 and 1 at 1.49 Å)", "C6": "2 C at 1.39 Å (121° apart) and 1 I at 2.10 Å", "H1 and H2": "1 N at 1.02 Å, facing 1 O at 2.05 to 2.14 Å (N–H···O 156 to 172°)", "H3": "1 N at 1.02 Å, facing 1 N at 1.98 Å (N–H···N 148°)", "H4, H5, H6 and H7": "1 C at 1.08 Å", "O": "1 C at 1.24 Å", "N1": "2 H at 1.02 Å (107° apart) and 1 N at 1.41 Å", "N2": "1 H at 1.02 Å, 1 C at 1.34 Å and 1 N at 1.41 Å (C–N–N 123°)", "I": "1 C at 2.10 Å"}, "lowest_mixture_of_other_formulas": [{"formula": "C", "share_of_atoms": 0.361}, {"formula": "NH4I", "space_group": "P4/nmm", "share_of_atoms": 0.333, "formation_energy_eV_per_atom": -0.499, "structure_is_from": "the Materials Project"}, {"formula": "NH4CH2O2N", "space_group": "Ibam", "share_of_atoms": 0.306, "formation_energy_eV_per_atom": -0.731, "structure_is_from": "the Materials Project"}], "energy_above_that_mixture_meV_per_atom": 297}, "measured": ["Measured at an unlisted temperature: a = 28.439 Å, b = 4.451 Å, c = 13.322 Å and β = 94.29° (Jamal et al., Acta Crystallographica E, 2008; COD 2219968). The relaxed volume is 7.8% smaller. In the measured cell, the relaxed fractional coordinates put the farthest atom 0.62 Å from its measured place."], "notes_on_the_results": {"notes": ["DFT reaches this structure both by itself and after a learned potential has taken the relaxation's first steps. No distortion of lower symmetry was looked for, except any that an order of spins or orbitals brings, so the crystal may be unstable against one.", "The crystal's relaxation moved far from the starting structure.", "Its volume ends 8% smaller and its cell's b ends 8% shorter than in the measured structure from which it began. The calculation leaves out thermal and zero-point expansion.", "The strongest bonds, judged by their lengths, form separate C₇H₇ON₂I groups, and the shortest contact between those is H–N at 1.98 Å. Between atoms other than H it is N–N at 2.90 Å.", "No moments survive from a start with parallel spins.", "The band gap is direct, at the zone-boundary point k = (1, 0, 0). Here k is in the reciprocal axes of the conventional cell."]}, "run_times": {"relaxation_and_ground_state": ["The learned potential PET-MAD, first guess at the structure, which DFT may not use (72 atoms): 38 s on 4 vCPUs (AMD EPYC).", "r²SCAN+rVV10 single point, 3 runs (72 atoms): from 12 s (15 k-points, spin-polarised) to 17 s (10 k-points) on 16 vCPUs, summing to 45 s.", "r²SCAN+rVV10 relaxation, 5 runs (72 atoms): from 13 s (20 k-points, 2 steps) to 54 s (10 k-points, 16 steps) on 16 vCPUs, summing to 2.6 min.", "r²SCAN+rVV10 single point with band energies, 2 runs (72 atoms, 20 k-points): 16 s (bands at 5 k-points) and 26 s (bands at 29 k-points) on 16 vCPUs (Intel Xeon).", "r²SCAN+rVV10+SOC single point with band energies (72 atoms, 10 k-points, bands at 8 k-points): 36 s on 16 vCPUs (Intel Xeon).", "Together these used 76 vCPU-minutes."]}}